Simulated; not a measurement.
{"series": "Ti(N(CH3)2)2Cl*, on the clean faces of conductors", "what_changes": "the face", "about": "These values are gathered from the members' own records, and the series may have further members that aren't given here. A pair of members is compared in the methods that have both. The methods disagree on it if two put it in opposite orders, each by more than any stated margin, and it's otherwise too close to tell if one is within that margin. Signs are counted likewise. A percentage is null where the mean size is within the margin. Agreement between methods doesn't show that they're right.", "quantities": [{"quantity": "the energy of Ti(solid) + 4 CH4(g) + 2 NH3(g) + HCl(g) → Ti(N(CH3)2)2Cl* + 5.5 H2(g), in eV", "methods_and_checks": ["Plane-wave PAW DFT. rev-vdW-DF2 made the structures and vibrations, from starts that learned potentials proposed, and r²SCAN+rVV10, optB88-vdW and RPBE are single points on those structures. optB88-vdW is close kin to rev-vdW-DF2, so their agreement shows little, and RPBE has no dispersion, so it binds large fragments too weakly. A star marks what is adsorbed. Each fragment is alone in its cell on a clean face, where a film that grows is crowded and rough. Energies are electronic, with no zero-point energy unless they say so. Against 9 binding energies of H, O and small molecules on Ru, Rh and Ir, derived from measurements, the mean absolute error was 0.33 eV (29% of the mean size) in rev-vdW-DF2, 0.49 (43%) in r²SCAN+rVV10, 0.33 (29%) in optB88-vdW and 0.29 (25%) in RPBE. In rev-vdW-DF2, all of them were too strong. RPBE's error is mostly that of NH₃ and two alkanes, which it binds too weakly or not at all. In rev-vdW-DF2, 7 differences between them of over 0.2 eV (0.61 on average) were 25% off, and 100% had the right sign. So rev-vdW-DF2 missed our pass mark (0.2 eV and 25%, with differences under 50% off and 85% right in sign). Trends between faces are barely tested. No measured case had a halogen, a precursor or a large ligand, or was on Mo or a compound. In all 26 whole reactions that were checked against tabulated enthalpies (of metal halides, carbonyls and RuO₄), all four methods put the way from the gaseous precursor to the film too far uphill, by a mean 1.6 to 1.9 eV a molecule (47% to 57% of the mean size). Their spread doesn't show this error, and how it's shared among the steps is unknown."], "members": [{"member": "Al₃Ti(110)", "rev-vdW-DF2": -0.56, "r²SCAN+rVV10": -0.36, "optB88-vdW": -0.85, "RPBE": 1.86}, {"member": "C49-TiSi₂(021)", "rev-vdW-DF2": -0.55, "r²SCAN+rVV10": -0.45, "optB88-vdW": -0.77, "RPBE": 2.06}, {"member": "C54-TiSi₂(111)", "note": "In DFT 1 of its 5 starts didn't stay whole, and the lowest of those became Ti(N(CH3)2)Cl* + N(CH3)2*, so this minimum may be a high and short-lived one, whose energy is no guide to how strongly the face binds it.", "rev-vdW-DF2": -0.2, "r²SCAN+rVV10": 0.07, "optB88-vdW": -0.48, "RPBE": 2.18}, {"member": "C54-TiSi₂(131)", "rev-vdW-DF2": -2.15, "r²SCAN+rVV10": -2.08, "optB88-vdW": -2.47, "RPBE": 0.5}, {"member": "TiN(100)", "rev-vdW-DF2": -0.71, "r²SCAN+rVV10": -0.7, "optB88-vdW": -1.13, "RPBE": 2.39}, {"member": "Ti₅Si₃(0001)", "note": "It has no spin in r²SCAN+rVV10, which would make the slab a stronger magnet. Its energy includes rev-vdW-DF2's change with spin less the clean slab's, of -0.04 eV. It had the program's warning on its electronic state: unconfirmed state.", "rev-vdW-DF2": -1.92, "r²SCAN+rVV10": -1.77, "optB88-vdW": -2.16, "RPBE": 0.84}, {"member": "γ-TiAl(110)", "rev-vdW-DF2": -0.69, "r²SCAN+rVV10": -0.55, "optB88-vdW": -1.0, "RPBE": 1.64}], "agreement": {"margin": 0.05, "all methods but RPBE": {"on_each_member's_sign": {"agree": 6, "disagree": 1}, "on_each_pair's_order": {"agree": 19, "disagree": 1, "too_close_to_tell": 1}}, "all methods": {"on_each_member's_sign": {"agree": 0, "disagree": 7}, "on_each_pair's_order": {"agree": 16, "disagree": 5}}, "r²SCAN+rVV10 against rev-vdW-DF2": {"on_each_member's_sign": {"agree": 6, "disagree": 1}, "on_each_pair's_order": {"agree": 19, "disagree": 0, "too_close_to_tell": 2}, "mean_difference": 0.134, "mean_absolute_difference_as_percent_of_the_mean_size": 13.9, "mean_absolute_difference_in_changes_between_members_as_percent_of_their_mean_size": 12.5}, "optB88-vdW against rev-vdW-DF2": {"on_each_member's_sign": {"agree": 7, "disagree": 0}, "on_each_pair's_order": {"agree": 19, "disagree": 0, "too_close_to_tell": 2}, "mean_difference": -0.297, "mean_absolute_difference_as_percent_of_the_mean_size": 30.7, "mean_absolute_difference_in_changes_between_members_as_percent_of_their_mean_size": 9.0}, "RPBE against rev-vdW-DF2": {"on_each_member's_sign": {"agree": 0, "disagree": 7}, "on_each_pair's_order": {"agree": 16, "disagree": 3, "too_close_to_tell": 2}, "mean_difference": 2.61, "mean_absolute_difference_as_percent_of_the_mean_size": 269.2, "mean_absolute_difference_in_changes_between_members_as_percent_of_their_mean_size": 37.8}}}]}